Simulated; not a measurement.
{"material": "Pt(111) on LaInO₃(010) (orthorhombic perovskite structure)", "family": "metal films on oxides and halides", "design": {"metal": "Pt(111)", "substrate": "LaInO3(010)"}, "interface": "Pt(111) on LaInO₃(010) (orthorhombic perovskite structure)", "metal_structure": "fcc", "model": "A clean film on a clean face, at 0 K. It is strained to a common cell with at least six of its atoms to a layer, and never to a smaller one or a multiple of that, even where the two lattices match, so it usually meets the face at many different sites. The work of adhesion is the work to part them, or twice the metal's surface energy if that is less. The contact angle follows from it by the Young–Dupré equation.", "method": "r²SCAN+rVV10 with PAW at 450 eV, in the DFT code. The learned potential PET-MAD searched for the face's reconstruction and the film's placing, and DFT relaxed the lowest that it found, with the ceramic's lower half held and the film's outer layers rigid. There is no dipole correction. The ceramic's surface energy is that of the lowest reconstruction that PET-MAD found in short searches of the face's smallest cell and of larger ones, by r²SCAN+rVV10, with its own PAW datasets and a smooth cutoff centred on 540 eV. It was relaxed on the slab's top, and the underside's share was taken off, so that the value is for a slab with it on both faces. A longer search might lower it. Each material's crystal, the ceramic's surface energy, the metal's and an insulator's band edges were calculated once beforehand, and aren't among this design's timed runs. The crystals and edges are from the DFT code, and a surface energy whose method isn't given above is from the DFT code.", "check_against_measurements": {"summary": "The work of adhesion was compared with published wetting, mostly read at second hand (Harding 1970, Ogino 1973, Li 1992, Gladkikh 2015, and others). Nearly all is of liquid drops, whose works were divided by 0.78, the median ratio of the liquids' measured tensions to the calculated surface energies. On 46 pairs, changes were 0.73 J/m² off, against 0.84 for predicting none, but changes of substrate alone were no better than predicting none, and Fe, Co and Ni on silica came out about 1 J/m² too low. So the least change is supported only for a change of metal. A single contact angle, fitted to all pairs, does better, at 0.60. Pairs that reacted in the laboratory were left out, though some are allowed here, such as Ti on MgO. The angle was not scored, and the height and the barrier are unchecked. Three pairs that were found later, on Y₂O₃ and BaTiO₃, were missed by 0.4 to 0.6 J/m², and leave those figures nearly as they are. Only 16 of the listed crystals were compared, so the rest are unchecked, as are films of Sb, Bi and compounds.", "properties": {"work of adhesion": {"bar": "missed, with an error in a change of 0.73 J/m² where at most 0.45 was allowed, and 73% of signs right where 80% were needed", "least_change_taken_as_resolved": "0.8 J/m²"}}, "failed": {"a work of adhesion's change between two substrates": "an error in a change of 0.68 J/m², against a bar of 0.45 and 0.60 for predicting no change"}}, "warnings": ["This face is polar, so half of its outermost plane was moved to the slab's other side. A real one may be compensated otherwise."], "caution": "Some of these results are doubtful; see the notes after them.", "work_of_adhesion_J_per_m2": null, "work_to_part_J_per_m2": null, "work_to_part_before_sides_relax_J_per_m2": null, "work_to_part_by_PET_MAD_J_per_m2": null, "given_back_as_sides_relax_J_per_m2": null, "contact_angle_degrees": null, "metal_surface_energy_J_per_m2": 2.1, "ceramic_surface_energy_mean_of_both_faces_J_per_m2": 1.62, "first_layer_above_highest_ceramic_atom_angstrom": 2.01, "first_layer_to_nearest_ceramic_atom": {"Pt–In": {"least_angstrom": 2.46, "mean_angstrom": 3.12, "film_atoms": 15, "film_atoms_near_the_least": 6, "near_means_within_angstrom": 0.35}, "Pt–O": {"least_angstrom": 2.07, "mean_angstrom": 2.91, "film_atoms": 15, "film_atoms_near_the_least": 5, "near_means_within_angstrom": 0.35}, "Pt–La": {"least_angstrom": 3.87, "mean_angstrom": 4.22, "film_atoms": 15, "film_atoms_near_the_least": 9, "near_means_within_angstrom": 0.35}}, "in_the_top_angstrom_of_a_cell_of_the_bare_face": "1 In and 2 O, for the reconstruction under the film", "area_angstrom2": 101.8, "film_principal_strains": [0.0358, -0.0182], "angle_as_laid_between_film_shortest_in_plane_bond_and_face_shortest_repeat_degrees": 16.5, "k_mesh": [3, 2, 1], "electron_barrier_with_HSE06_edges_eV": 2.42, "ceramic_HSE06_gap_on_its_mesh_eV": 4.39, "barrier_range_over_the_middle_atoms_eV": 0.47, "barrier_definition": "The bulk's HSE06 conduction edge, lined up on the electrostatic potential at the slab's middle atoms, less the slab's r²SCAN+rVV10 Fermi level. The range is the span of those atoms' line-ups. That span is between single sites of a thin, relaxed slab, and isn't the mean's error. In 173 test designs the innermost atoms alone moved the mean by at most about 0.25 eV.", "bulk_HSE06_and_r2SCAN_edges_seconds_on_16_CPUs": 162, "crystals": ["LaInO₃ is indexed in Pnma, with a = 5.934 Å, b = 8.219 Å, c = 5.718 Å, as DFT relaxed it. It started from the Crystallography Open Database's entry 2013696, which PET-MAD relaxed first."], "structure_relaxed_by_PET_MAD": {"cell_angstrom": [[5.718, 5.934, 0.0], [-11.435, 5.934, 0.0], [0.0, 0.0, 28.133]], "elements": ["In", "In", "In", "O", "O", "O", "O", "O", "O", "La", "La", "La", "La", "La", "La", "O", "O", "O", "O", "O", "O", "O", "O", "O", "O", "O", "O", "In", "In", "In", "In", "In", "In", "O", "O", "O", "O", "O", "O", "La", "La", "La", "La", "La", "La", "O", "O", "O", "O", "O", "O", "O", "O", "O", "O", "O", "O", "In", "In", "In", "Pt", "Pt", "Pt", "Pt", "Pt", "Pt", "Pt", "Pt", "Pt", "Pt", "Pt", "Pt", "Pt", "Pt", "Pt", "Pt", "Pt", "Pt", "Pt", "Pt", "Pt", "Pt", "Pt", "Pt", "Pt", "Pt", "Pt", "Pt", "Pt", "Pt", "Pt", "Pt", "Pt", "Pt", "Pt", "Pt", "Pt", "Pt", "Pt", "Pt", "Pt", "Pt", "Pt", "Pt", "Pt", "Pt", "Pt", "Pt", "Pt", "Pt", "Pt", "Pt", "Pt", "Pt", "Pt", "Pt", "Pt", "Pt", "Pt", "Pt"], "positions_angstrom": [[-2.183, 9.665, 5.789], [3.535, 3.73, 5.789], [-2.183, 3.73, 5.789], [-2.597, 8.63, 7.614], [-8.315, 8.63, 7.614], [-2.597, 2.696, 7.614], [-9.397, 4.928, 6.156], [2.039, 4.928, 6.156], [-3.679, 4.928, 6.156], [-2.805, 6.284, 7.884], [-8.523, 6.284, 7.884], [2.913, 6.284, 7.884], [-5.233, 9.379, 7.538], [0.484, 3.444, 7.538], [-5.233, 3.444, 7.538], [-0.464, 8.86, 5.5], [-6.182, 8.86, 5.5], [-0.464, 2.926, 5.5], [-6.4, 5.474, 7.747], [5.035, 5.474, 7.747], [-0.682, 5.474, 7.747], [-3.978, 10.692, 9.297], [1.74, 4.758, 9.297], [-3.978, 4.758, 9.297], [-4.599, 7.725, 9.297], [1.119, 1.79, 9.297], [1.119, 7.725, 9.297], [-2.885, 8.924, 9.896], [2.836, 2.945, 9.877], [-2.865, 2.952, 9.834], [-5.701, 5.929, 9.787], [0.022, -0.02, 9.797], [0.021, 5.931, 9.754], [-1.738, 7.115, 10.228], [-7.464, 7.085, 10.354], [-1.752, 1.126, 10.288], [-6.898, 4.227, 10.509], [-6.886, 10.107, 10.465], [-1.131, 4.15, 10.297], [-8.309, 5.493, 12.106], [2.952, 5.441, 11.949], [-2.602, 5.477, 11.873], [-0.031, 8.564, 11.895], [-5.786, 8.569, 11.937], [-0.145, 2.654, 11.882], [-3.605, 9.335, 11.878], [2.042, 3.303, 11.824], [-3.581, 3.329, 11.794], [-4.891, 6.263, 11.801], [-10.647, 6.208, 11.871], [0.698, 6.216, 11.85], [-6.422, 4.095, 13.628], [-6.901, 9.965, 13.549], [-1.147, 4.196, 13.197], [-1.545, 7.212, 13.537], [-6.994, 7.004, 13.623], [-1.756, 0.924, 13.654], [-5.25, 5.808, 13.769], [5.775, 5.738, 13.706], [0.06, 5.738, 13.784], [-3.158, 3.247, 15.843], [-1.264, 5.137, 16.041], [-3.912, 5.896, 15.895], [-6.806, 7.042, 15.723], [-9.351, 7.756, 15.745], [-0.467, 2.554, 15.918], [0.724, 7.21, 15.854], [-2.042, 7.73, 15.468], [-4.63, 8.76, 15.812], [-7.367, 9.724, 15.582], [1.462, 4.49, 15.725], [-5.971, 3.81, 15.685], [-8.48, 4.82, 15.864], [-5.305, 11.588, 16.135], [3.373, 6.535, 15.655], [-1.988, 2.116, 18.141], [0.01, 4.085, 18.186], [-2.795, 4.864, 18.201], [-5.489, 5.651, 18.082], [-8.087, 6.45, 18.086], [-10.701, 7.302, 18.187], [1.924, 6.063, 18.051], [-0.813, 6.83, 18.147], [-3.467, 7.594, 18.026], [-6.16, 8.375, 18.06], [-8.737, 9.245, 17.992], [-4.705, 2.926, 18.063], [-1.601, 9.554, 18.062], [-4.218, 10.313, 18.187], [-6.918, 11.186, 18.161], [-0.822, 0.904, 20.367], [1.084, 2.882, 20.367], [-1.584, 3.674, 20.367], [-4.252, 4.465, 20.367], [-6.921, 5.256, 20.367], [-9.589, 6.047, 20.367], [2.99, 4.86, 20.367], [0.322, 5.652, 20.367], [-2.346, 6.443, 20.367], [-5.015, 7.234, 20.367], [-7.683, 8.025, 20.367], [2.228, 7.63, 20.367], [-0.441, 8.421, 20.367], [-3.109, 9.212, 20.367], [-5.777, 10.003, 20.367], [-3.109, 3.278, 22.633], [-1.203, 5.256, 22.633], [-3.871, 6.047, 22.633], [-6.54, 6.838, 22.633], [-9.208, 7.63, 22.633], [-0.441, 2.487, 22.633], [0.703, 7.234, 22.633], [-1.965, 8.025, 22.633], [-4.634, 8.816, 22.633], [-7.302, 9.608, 22.633], [1.465, 4.465, 22.633], [-5.777, 4.069, 22.633], [-8.445, 4.86, 22.633], [-5.396, 11.586, 22.633], [3.371, 6.443, 22.633]]}, "structure_relaxed_by_DFT": {"cell_angstrom": [[5.718, 5.934, 0.0], [-11.435, 5.934, 0.0], [0.0, 0.0, 28.133]], "elements": ["In", "In", "In", "O", "O", "O", "O", "O", "O", "La", "La", "La", "La", "La", "La", "O", "O", "O", "O", "O", "O", "O", "O", "O", "O", "O", "O", "In", "In", "In", "In", "In", "In", "O", "O", "O", "O", "O", "O", "La", "La", "La", "La", "La", "La", "O", "O", "O", "O", "O", "O", "O", "O", "O", "O", "O", "O", "In", "In", "In", "Pt", "Pt", "Pt", "Pt", "Pt", "Pt", "Pt", "Pt", "Pt", "Pt", "Pt", "Pt", "Pt", "Pt", "Pt", "Pt", "Pt", "Pt", "Pt", "Pt", "Pt", "Pt", "Pt", "Pt", "Pt", "Pt", "Pt", "Pt", "Pt", "Pt", "Pt", "Pt", "Pt", "Pt", "Pt", "Pt", "Pt", "Pt", "Pt", "Pt", "Pt", "Pt", "Pt", "Pt", "Pt", "Pt", "Pt", "Pt", "Pt", "Pt", "Pt", "Pt", "Pt", "Pt", "Pt", "Pt", "Pt", "Pt", "Pt", "Pt"], "positions_angstrom": [[-2.183, 9.665, 5.789], [3.535, 3.73, 5.789], [-2.183, 3.73, 5.789], [-2.597, 8.63, 7.614], [-8.315, 8.63, 7.614], [-2.597, 2.696, 7.614], [-9.397, 4.928, 6.156], [2.039, 4.928, 6.156], [-3.679, 4.928, 6.156], [-2.805, 6.284, 7.884], [-8.523, 6.284, 7.884], [2.913, 6.284, 7.884], [-5.233, 9.379, 7.538], [0.484, 3.444, 7.538], [-5.233, 3.444, 7.538], [-0.464, 8.86, 5.5], [-6.182, 8.86, 5.5], [-0.464, 2.926, 5.5], [-6.4, 5.474, 7.747], [5.035, 5.474, 7.747], [-0.682, 5.474, 7.747], [-3.978, 10.692, 9.297], [1.74, 4.758, 9.297], [-3.978, 4.758, 9.297], [-4.599, 7.725, 9.297], [1.119, 1.79, 9.297], [1.119, 7.725, 9.297], [-2.882, 8.928, 9.877], [2.854, 2.95, 9.846], [-2.868, 2.962, 9.823], [-5.698, 5.929, 9.766], [0.019, -0.018, 9.768], [0.021, 5.939, 9.73], [-1.72, 7.138, 10.257], [-7.453, 7.092, 10.362], [-1.742, 1.143, 10.302], [-6.902, 4.239, 10.503], [-6.879, 10.115, 10.454], [-1.146, 4.177, 10.29], [-8.326, 5.514, 12.056], [2.953, 5.453, 11.909], [-2.587, 5.502, 11.863], [-0.028, 8.573, 11.864], [-5.785, 8.569, 11.906], [-0.121, 2.668, 11.809], [-3.622, 9.352, 11.869], [2.055, 3.314, 11.796], [-3.601, 3.356, 11.786], [-4.866, 6.267, 11.788], [-10.643, 6.23, 11.843], [0.707, 6.221, 11.842], [-6.413, 4.053, 13.641], [-6.909, 9.952, 13.522], [-1.112, 4.185, 13.191], [-1.534, 7.205, 13.537], [-7.005, 6.97, 13.588], [-1.77, 0.912, 13.627], [-5.266, 5.77, 13.729], [5.755, 5.727, 13.651], [0.08, 5.738, 13.77], [-3.12, 3.248, 15.837], [-1.233, 5.134, 15.998], [-3.912, 5.918, 15.861], [-6.762, 7.023, 15.686], [-9.298, 7.745, 15.74], [-0.424, 2.534, 15.855], [0.765, 7.199, 15.867], [-2.013, 7.743, 15.48], [-4.601, 8.761, 15.771], [-7.309, 9.718, 15.566], [1.499, 4.488, 15.719], [-5.915, 3.814, 15.693], [-8.444, 4.78, 15.853], [-5.262, 11.578, 16.071], [3.418, 6.525, 15.633], [-1.966, 2.102, 18.077], [0.013, 4.072, 18.124], [-2.776, 4.856, 18.131], [-5.488, 5.65, 18.011], [-8.094, 6.449, 18.031], [-10.696, 7.288, 18.12], [1.922, 6.049, 18.018], [-0.827, 6.835, 18.078], [-3.459, 7.594, 17.973], [-6.168, 8.389, 17.999], [-8.754, 9.241, 17.958], [-4.696, 2.917, 18.032], [-1.605, 9.552, 18.031], [-4.229, 10.314, 18.132], [-6.91, 11.19, 18.082], [-0.844, 0.912, 20.288], [1.062, 2.89, 20.288], [-1.606, 3.682, 20.288], [-4.275, 4.473, 20.288], [-6.943, 5.264, 20.288], [-9.611, 6.055, 20.288], [2.968, 4.868, 20.288], [0.3, 5.66, 20.288], [-2.369, 6.451, 20.288], [-5.037, 7.242, 20.288], [-7.705, 8.034, 20.288], [2.205, 7.638, 20.288], [-0.463, 8.429, 20.288], [-3.131, 9.22, 20.288], [-5.799, 10.012, 20.288], [-3.131, 3.286, 22.554], [-1.225, 5.264, 22.554], [-3.894, 6.055, 22.554], [-6.562, 6.847, 22.554], [-9.23, 7.638, 22.554], [-0.463, 2.495, 22.554], [0.681, 7.242, 22.554], [-1.988, 8.033, 22.554], [-4.656, 8.825, 22.554], [-7.324, 9.616, 22.554], [1.443, 4.473, 22.554], [-5.799, 4.077, 22.554], [-8.468, 4.868, 22.554], [-5.418, 11.594, 22.554], [3.349, 6.451, 22.554]]}, "notes_on_the_results": {"warnings": ["The film wasn't laid on the reconstruction whose surface energy is given, but on a costlier one. On the lower one its height, its structure and any barrier could differ a good deal."], "why_null": "Values of work_of_adhesion_J_per_m2, work_to_part_J_per_m2, work_to_part_before_sides_relax_J_per_m2, work_to_part_by_PET_MAD_J_per_m2, given_back_as_sides_relax_J_per_m2 and contact_angle_degrees that aren't known to be sound are left out."}, "run_times": ["search of a film's placings with PET-MAD (120 atoms): 103 s on 16 vCPUs (AMD EPYC).", "r²SCAN+rVV10 relaxation of a slab, 6 runs (60 to 120 atoms): 47 to 576 s each on 16 vCPUs (AMD EPYC).", "r²SCAN+rVV10 levels of a slab (120 atoms): 125 s on 16 vCPUs (AMD EPYC)."]}